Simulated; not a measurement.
{"formula": "ZnTe", "space_group": "P6_422", "property": "Bader charges", "method": {"name": "r²SCAN+rVV10, with Bader's analysis of the density", "program": "our DFT code", "known_error": "In our tests on over 100 crystals, our DFT code's and VASP's mean charges of an element differed by 0.01 e in the median, and by about 0.3 e at most, in perchlorates, where our DFT code's match a calculation with all the electrons."}, "notes": ["A Bader charge is not an oxidation state: in a salt it's usually smaller, and in an alloy it also counts how the atoms share the space.", "Our own script averages the atoms' charges, and gives any maximum of the density on a bond between two like atoms of a non-metal or metalloid to those atoms.", "The values leave out spin–orbit coupling.", "The remaining notes are on the crystal's structure and ground state.", "Without spin–orbit coupling, a narrow gap in r²SCAN+rVV10 of a compound of Sb, Te, Hg or Tl can be too wide as well as too narrow.", "With spin–orbit coupling a gap in r²SCAN+rVV10 is usually too narrow, so it needn't be nearer the real one than the gap without."], "values": {"mean_charges_e": {"Zn": 0.6, "Te": -0.6}, "mean_basin_volumes_Å3": {"Zn": 16.1, "Te": 34.9}}, "structure": {"cell": {"a": 4.272, "c": 9.674}, "sites": [["Zn", "3c", 0.5, 0, 0], ["Te", "3d", 0.5, 0, 0.5]], "relaxed_in": "r²SCAN+rVV10", "starting_structure": "a calculated one from the Materials Project"}, "ground_state": {"method": "r²SCAN+rVV10", "program": "our DFT code", "energy_above_hull_meV_per_atom": 141, "magnetic_order": "none"}, "notes_on_the_results": {"notes": ["The remaining notes are on the crystal's structure and ground state.", "The crystal's relaxation began in space group P3_121 with 6 atoms in the primitive cell, and ended within 0.03 Å of the higher symmetry of space group P6_422.", "The crystal lies 141 meV per atom above another structure of this formula, a measured one (COD 1540181) in space group F-43m."]}, "run_times": {"this_property": ["Our DFT code, r²SCAN+rVV10 single point with Bader charges (6 atoms, 243 k-points): 14 s on 4 vCPUs (AMD EPYC)."]}}